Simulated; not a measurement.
{"formula": "C16H14CoN4O2S2", "space_group": "P-1", "property": "effective masses", "method": {"name": "r²SCAN+rVV10 without spin–orbit coupling or phonons, as the bare bands' conductivity masses, averaged over each edge's carriers at 300 K", "program": "The DFT code and BoltzTraP2 26.3.1", "known_error": "We have no test on magnets or on bands as narrow as its electrons' and holes', whose masses depend strongly on the functional, and whose real carriers often hop as small polarons."}, "notes": ["A carrier's mass is the harmonic mean over directions.", "The distance to the next band is the least at one k-point, among the states within 0.1 eV of the edge.", "The moments are held in their order, which a real crystal may have lost at 300 K. Another order, even of nearly the same energy, can halve or double a heavy mass.", "Values are capped at 50 mₑ. A heavier mass is only rough, and the interpolation's noise can make it far too light.", "The remaining notes are on the crystal's structure and ground state.", "Without a U, the gap in r²SCAN+rVV10 of a compound with moments on an open d shell can be several times too narrow.", "r²SCAN+rVV10 can choose the wrong magnetic order, or give one to a crystal that really has none."], "caution": "Some of these results are doubtful; see the notes after them.", "structure": {"cell": {"a": 5.568, "b": 8.272, "c": 10.01, "alpha": 79.19, "beta": 85.57, "gamma": 67.53}, "sites": [["Co", "1a", 0, 0, 0], ["C", "2i", 0.0102, 0.5113, 0.7586], ["C", "2i", 0.057, 0.3574, 0.8539], ["C", "2i", 0.1039, 0.1594, 0.4536], ["C", "2i", 0.1845, 0.4402, 0.3373], ["C", "2i", 0.2495, 0.2792, 0.4471], ["C", "2i", 0.2639, 0.7011, 0.2338], ["C", "2i", 0.3241, 0.5494, 0.3308], ["C", "2i", 0.5833, 0.9001, 0.8724], ["O", "2i", 0.4183, 0.2507, 0.5289], ["N", "2i", 0.0753, 0.7492, 0.1418], ["N", "2i", 0.243, 0.0644, 0.1008], ["H", "2i", 0.1065, 0.7675, 0.5447], ["H", "2i", 0.1257, 0.5904, 0.7613], ["H", "2i", 0.1482, 0.0954, 0.3636], ["H", "2i", 0.163, 0.0583, 0.5443], ["H", "2i", 0.207, 0.3172, 0.9294], ["H", "2i", 0.3675, 0.7889, 0.23], ["H", "2i", 0.4791, 0.518, 0.4014], ["S", "2i", 0.3439, 0.8476, 0.8386]], "relaxed_in": "r²SCAN+rVV10", "starting_structure": "a measured one from the Crystallography Open Database"}, "values": {"electron_mass_mₑ": 14, "electron_masses_by_direction_mₑ": {"at 12° from [1−11]": 7.0, "at 34° from [10−1]": 23, "at 16° from [111]": 48}, "electron_density_of_states_mass_mₑ": 7.0, "effective_density_of_conduction_states_at_300_K_per_cm3": 4.6e+20, "distance_to_the_next_conduction_band_of_its_spin_eV": 0.12, "hole_mass_mₑ": 3.1, "hole_masses_by_direction_mₑ": {"along a": 1.1, "at 13° from the normal to the ac plane": "over 50", "at 3° from the normal to the ab plane": "over 50"}, "hole_density_of_states_mass_mₑ": 7.1, "effective_density_of_valence_states_at_300_K_per_cm3": 4.8e+20, "distance_to_the_next_valence_band_of_its_spin_eV": 0.03}, "ground_state": {"method": "r²SCAN+rVV10", "program": "dft", "energy_above_hull_meV_per_atom": 253, "magnetic_order": "antiferromagnetic"}, "notes_on_the_results": {"notes": ["Holes: 1.05 mₑ along a, 120 at 13° from the normal to the ac plane and over 510 at 3° from the normal to the ab plane, with a harmonic mean of 3.11. Their density-of-states mass, with all bands and valleys, is 7.11 mₑ. At the edge's own wavevector, the next band of its spin lies 0.10 eV lower. Among the states within 0.1 eV of the edge, that vertical distance falls to about 0.03 eV.", "The gap of these bands, 1.30 eV, is well under HSE06's, 2.75, but HSE06 can overstate the gaps of such compounds, so either may be the nearer.", "The magnetic cell is twice as large as the crystal's primitive cell. That folds the bands, so the next band can be the same one, brought from another wavevector.", "The remaining notes are on the crystal's structure and ground state.", "The crystal's relaxation moved far from the starting structure.", "Its volume ends 9% smaller than in the measured structure from which it began. The calculation leaves out thermal and zero-point expansion.", "An atom of Co has a shortest bond of 2.02 Å, against 2.22 in the starting structure."]}, "run_times": {"this_property": ["r²SCAN+rVV10 single point with band energies, 6 runs (78 atoms, 60 k-points, spin-polarised): from 79 s (bands at 1 k-point) to 5.2 min (bands at 272 k-points) on 16 vCPUs (AMD EPYC), summing to 22 min.", "BoltzTraP2, band interpolation and Boltzmann transport (78 atoms, 12 bands, 555 irreducible k-points): 7 s on 4 vCPUs (AMD EPYC).", "Together these used 5.8 vCPU-hours."]}}